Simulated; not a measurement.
{"formula": "In2NpSbO8", "space_group": "Cmmm", "property": "Bader charges", "method": {"name": "r²SCAN, with Bader's analysis of the density", "program": "our DFT code", "known_error": "In our tests on over 100 crystals, our DFT code's and VASP's mean charges of an element differed by 0.01 e in the median, and by about 0.3 e at most, in perchlorates, where our DFT code's match a calculation with all the electrons."}, "notes": ["Sites are numbered by element in the order of the structure's list, and are given only where an element's atoms differ by 0.05 e or more.", "A Bader charge is not an oxidation state: in a salt it's usually smaller, and in an alloy it also counts how the atoms share the space.", "Our own script averages the atoms' charges, and gives any maximum of the density on a bond between two like atoms of a non-metal or metalloid to those atoms.", "The values leave out spin–orbit coupling.", "The remaining notes are on the crystal's structure and ground state.", "A partly filled 5f shell has several states in r²SCAN, and a calculation can end in one that is up to 0.1 eV per atom above the lowest, with another gap and another ranking of the magnetic orders.", "The ground state's moments on neptunium are the spins alone, without the orbital moments that spin–orbit coupling brings. The real moments on neptunium, and their order, may be quite different, or they may vanish.", "r²SCAN puts the filled 5f levels of neptunium too high and the empty ones too low, so the real gap may be much wider than r²SCAN's, as it was by 1.5 to 2 eV in our tests of three dioxides.", "With spin–orbit coupling a gap in r²SCAN is usually too narrow, so it needn't be nearer the real one than the gap without.", "r²SCAN can choose the wrong magnetic order, or give one to a crystal that really has none."], "structure": {"cell": {"a": 6.723, "b": 6.865, "c": 6.757}, "sites": [["In", "4k", 0, 0, 0.2624], ["Np", "2b", 0.5, 0, 0], ["Sb", "2c", 0.5, 0, 0.5], ["O", "4g", 0.1973, 0, 0], ["O", "4h", 0.2088, 0, 0.5], ["O", "8n", 0, 0.3136, 0.2695]], "relaxed_in": "r²SCAN", "starting_structure": "a calculated one from the Alexandria database"}, "values": {"mean_charges_e": {"In": 2.04, "Np": 2.73, "Sb": 3.08, "O": -1.24}, "charges_of_unlike_sites_e": {"O1": -1.17, "O2": -1.28, "O3": -1.25}, "mean_basin_volumes_Å3": {"In": 11.6, "Np": 15.4, "Sb": 9.2, "O": 13.5}}, "ground_state": {"method": "r²SCAN", "program": "our DFT code", "energy_above_hull_meV_per_atom": 37, "magnetic_order": "antiferromagnetic"}, "run_times": {"this_property": ["Our DFT code, r²SCAN single point with Bader charges (24 atoms, 128 k-points, spin-polarised): 53 s on 16 vCPUs (Intel Xeon)."]}}